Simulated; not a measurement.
{"formula": "K2CuHgF6", "space_group": "I4/m", "property": "band gap", "method": {"name": "HSE06, without phonons or spin–orbit coupling, but for the values that name the coupling", "program": "dft", "known_error": "In our tests on 44 magnetic insulators of 3d metals, HSE06 missed the measured gap, mostly an edge of absorption, by 0.7 eV on average, and was usually too wide."}, "notes": ["The least direct gap is taken within one spin.", "Excitations within a partly filled d shell can absorb light far below this gap.", "That is with the moments along c, and is only an estimate, since a magnet's band edges may be other states in the two methods.", "The remaining notes are on the crystal's structure and ground state.", "r²SCAN can choose the wrong magnetic order, or give one to a crystal that really has none."], "caution": "The crystal's structure or ground state is in some doubt; see the notes after the results.", "values": {"band_gap_eV": 3.66, "gap_type": "between opposite spins", "valence_top_at": "Γ", "conduction_bottom_at": "Γ", "least_direct_gap_eV": 3.7, "least_direct_gap_at": "Γ", "band_gap_with_spin_orbit_eV": 3.65, "sizes_of_the_largest_moments_within_atomic_spheres_μB": {"Cu": 0.81}}, "structure": {"cell": {"a": 5.872, "c": 8.921}, "sites": [["K", "4d", 0, 0.5, 0.25], ["Cu", "2a", 0, 0, 0], ["Hg", "2b", 0, 0, 0.5], ["F", "4e", 0, 0, 0.259], ["F", "8h", 0.1565, 0.284, 0]], "relaxed_in": "r²SCAN", "starting_structure": "a calculated one from the Open Quantum Materials Database"}, "ground_state": {"method": "r²SCAN", "program": "dft", "energy_above_hull_meV_per_atom": 14, "band_gap_eV": 1.22, "band_gap_with_spin_orbit_eV": 1.21, "magnetic_order": "ferromagnetic", "kind_of_order_is_decided_in_this_method": false}, "notes_on_the_results": {"notes": ["The valence top is in the minority spin, and the conduction bottom in the other.", "The gap with spin–orbit coupling is HSE06's, less the 0.01 eV that the coupling takes from the gap in r²SCAN on this structure.", "The remaining notes are on the crystal's structure and ground state.", "The magnetic order is undecided, since the lowest states are too close to rank with confidence.", "The gap depends on the order: in r²SCAN and on the same k-points, another state, with opposed spins and no net moment, has a gap that is 0.31 eV wider."]}, "run_times": {"this_property": ["HSE06 single point with band energies (10 atoms, 4×4×4 k-mesh, bands at 1 k-point, spin-polarised): 26 s on 16 vCPUs (Intel Xeon)."]}}